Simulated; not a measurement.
{"material": "amorphous SiO₂/largely crystalline HfO₂ with an oxide layer of 75% Ac and 25% Pm", "family": "dipole layers between amorphous silica and largely crystalline hafnia", "design": {"dopant": "Ac", "codopant": "Pm", "share": 25}, "added_cations_1e14_per_cm2": {"Ac": 5.44, "Pm": 1.81}, "method": "Learned potentials made this structure. NEP89 quenched the two films, and PET-MAD relaxed them, and then, with every mass set to 25 u, melted the middle of the stack at 5000 K, held it at 3200 K for 4.5 ps, cooled it to 1400 K in 9 ps and then to 100 K, and relaxed it. r²SCAN in our DFT code at 500 eV (PAW, Γ point, dipole correction) then relaxed it for up to 12 steps, towards 0.12 eV/Å. Atoms tagged 0 stayed where the potentials put them, and those tagged 2 moved as one body. The undoped stacks' and crystalline oxides' values were calculated beforehand in our DFT code, with the same PAW files. A threshold shift is the vacuum step of a blank, which is the same stack with a layer of HfO₂, less this stack's. The learned potential is poor for open 4f shells, so it melted La in place of Pm, and only the DFT relaxation tells the two apart. There Pm is trivalent, with its 4f electrons held in the core, so their levels are left out of the gap.", "check_against_measurements": "This method missed its check: for six elements, differences between mean shifts were 0.32 V off, where 0.25 was allowed and predicting no change gives 0.44. That supports a large change's direction, and not its size. The other quantities are unchecked. No measured shift was compared for Ac. No measured shift was compared for Pm.", "limits": "There is no silicon channel, gate metal or fixed charge, and the layer was put at the interface by hand. The potentials have no explicit long-range electrostatics. PET-MAD's energies favour large dipoles more than r²SCAN's do, so it probably exaggerates differences between layers. The slab's free faces can set its gap. The melt's height is fixed by an assumed volume for each oxide, which the added thickness mostly repeats.", "note": "This is one small glass. Its step scatters from glass to glass by 0.6 to 1.2 V, depending on the layer, so only the mean of many is a prediction. A state's shares are as our DFT code divides it among the atoms, and another division would give other shares.", "caution": "Some of these results are doubtful; see the notes after them.", "zero_of_the_shifts": "The blank only adds HfO₂ to HfO₂, which should shift nothing, yet its vacuum step lies 0.26 ± 0.05 V from that of the stack with no layer, for an unknown cause. So the zero of these shifts is unsure by about that much, and those from the blank were mostly more negative than the measured ones.", "threshold_shift_of_all_cells_V": {"mean": -0.536, "standard_error": 0.059, "cells": 127, "mean_from_the_stack_with_no_layer": -0.267}, "r2SCAN": {"vacuum_step_hafnia_less_silica_eV": -1.479, "slab_gap_eV": 3.723, "highest_filled_state_shares": {"O": 0.93, "Si": 0.01, "Hf": 0.0, "Pm": 0.04, "Ac": 0.01}, "lowest_empty_state_shares": {"O": 0.39, "Si": 0.0, "Hf": 0.6, "Pm": 0.0, "Ac": 0.0}, "threshold_shift_V": -0.161, "largest_force_left_eV_per_angstrom": 0.129, "dopants": {"Ac": {"effective_coordination_number": 5.48, "oxygen_bond_angstrom": 2.531, "share_of_its_oxygens_on_Si": 0.59, "share_of_its_oxygens_on_Hf": 0.37}, "Pm": {"effective_coordination_number": 5.05, "oxygen_bond_angstrom": 2.36, "share_of_its_oxygens_on_Si": 0.42, "share_of_its_oxygens_on_Hf": 0.5}}, "Si_O_Si_bridges": 41, "oxygens_on_one_Si": 14, "O_O_bonds": 0}, "HSE06_on_that_structure": {"vacuum_step_hafnia_less_silica_eV": -1.66, "slab_gap_eV": 4.644}, "structure_from_the_learned_potentials": {"cell_angstrom": [10.5, 10.5, 30.0], "elements": "O O Si O Si O Si O O O O Si O Si O O Si O O O O O O Si O O O O Si O O O Si Si Si O O Si O O Si O Si O O Si Si O O Si O Si Si O Si Si O O O O O O O O O O O Si O O Si Si O O Hf Hf O O O Hf Hf O O O O Hf Hf O Hf O Hf Hf O O O O O O O Hf Hf O O O O O O O O O Hf Hf O O O Hf Hf O O Hf O Hf O O O O Hf O Hf Hf O Hf Hf O O O O O Hf O Hf O O O O Pm Ac Ac O Pm Ac O O Ac Ac O Ac O O O O O O O", "tags": "00001100111011010101000000110000100001011011001110101111010001100100101011122122111212212221211121221111211112211212122221222111222112221212122111111111111111111111", "positions_angstrom": [[2.664, 7.051, 7.645], [5.564, 3.476, 8.116], [6.219, 0.589, 7.146], [2.446, 10.055, 9.056], [5.266, 2.338, 11.661], [10.434, 10.033, 16.371], [6.163, 3.412, 6.616], [1.375, 8.033, 5.612], [8.471, 1.185, 15.551], [6.841, 6.935, 10.282], [9.919, 7.846, 12.17], [8.824, 4.387, 7.434], [5.262, 8.056, 12.066], [9.441, 5.124, 14.671], [7.292, 1.156, 8.258], [2.914, 5.446, 13.402], [5.41, 6.345, 6.122], [4.236, 7.354, 9.839], [6.736, 7.254, 5.813], [0.29, 10.29, 10.406], [0.376, 8.959, 7.863], [8.032, 5.595, 8.114], [9.531, 3.603, 8.674], [0.558, 3.048, 8.696], [3.46, 4.846, 8.694], [6.916, 9.828, 6.412], [1.686, 1.341, 12.277], [6.357, 1.64, 10.665], [0.179, 8.973, 6.265], [4.008, 6.889, 5.428], [3.392, 2.081, 8.716], [5.607, 4.732, 5.798], [1.407, 5.222, 12.914], [7.649, 8.38, 6.604], [3.836, 6.4, 8.572], [9.908, 4.815, 6.293], [5.872, 1.86, 6.149], [9.591, 0.329, 11.414], [5.21, 6.528, 7.721], [1.256, 7.998, 10.165], [0.841, 2.513, 11.606], [7.77, 8.082, 8.214], [5.601, 8.068, 10.5], [9.482, 6.708, 9.872], [9.162, 8.438, 5.966], [3.307, 0.58, 8.094], [8.047, 6.817, 9.16], [8.32, 5.52, 13.603], [0.427, 5.791, 14.151], [0.934, 4.253, 6.188], [7.07, 1.549, 19.874], [4.21, 3.451, 8.98], [6.966, 0.44, 9.805], [2.753, 9.899, 17.042], [1.002, 9.344, 9.298], [3.579, 8.537, 17.29], [0.987, 2.714, 5.566], [4.536, 3.42, 10.604], [1.383, 4.032, 7.717], [1.86, 5.415, 5.554], [4.829, 0.07, 7.842], [1.238, 3.07, 10.146], [8.312, 10.455, 10.516], [2.594, 0.757, 6.639], [7.766, 3.491, 6.634], [0.946, 3.664, 12.758], [0.278, 0.039, 5.759], [2.464, 6.873, 6.025], [6.012, 9.556, 9.922], [0.528, 1.597, 7.948], [0.114, 7.117, 10.968], [1.073, 1.298, 6.418], [1.946, 9.118, 19.596], [1.738, 4.358, 17.11], [9.184, 5.365, 20.429], [2.498, 8.763, 24.151], [1.027, 8.766, 22.758], [4.421, 1.159, 12.35], [8.998, 8.774, 22.55], [2.5, 1.761, 24.151], [8.947, 8.651, 20.291], [9.84, 0.004, 20.898], [4.603, 7.769, 16.312], [1.352, 0.014, 24.572], [9.642, 1.236, 18.478], [2.499, 5.259, 24.149], [10.416, 3.512, 23.035], [2.877, 3.736, 19.644], [7.752, 5.264, 24.135], [3.797, 7.012, 24.521], [5.162, 7.013, 23.045], [3.576, 1.96, 20.475], [3.796, 0.012, 24.526], [8.112, 3.864, 19.63], [10.165, 8.709, 18.661], [2.395, 7.365, 17.503], [8.999, 1.763, 22.553], [8.028, 8.62, 16.109], [1.03, 5.262, 22.752], [5.16, 0.013, 23.048], [4.053, 5.285, 20.382], [4.572, 8.874, 18.645], [4.62, 0.012, 20.766], [2.594, 6.699, 20.229], [3.744, 8.767, 22.565], [10.388, 5.546, 18.831], [10.36, 7.136, 20.905], [5.075, 3.488, 20.933], [4.717, 1.934, 18.77], [6.274, 8.764, 22.752], [5.163, 3.512, 23.045], [2.767, 2.796, 17.676], [10.189, 3.43, 20.922], [6.276, 1.761, 22.759], [5.777, 5.45, 15.151], [10.417, 7.013, 23.034], [3.638, 8.575, 20.489], [9.049, 7.016, 24.503], [6.606, 0.011, 24.57], [7.751, 8.764, 24.137], [9.002, 5.265, 22.55], [8.448, 10.341, 16.988], [1.352, 3.513, 24.572], [9.047, 0.016, 24.514], [3.748, 1.76, 22.565], [9.149, 5.834, 16.112], [1.058, 10.462, 18.092], [7.987, 6.871, 19.855], [7.754, 1.762, 24.141], [10.414, 0.016, 23.038], [3.796, 3.509, 24.521], [5.902, 0.106, 18.951], [9.05, 1.804, 20.363], [6.276, 5.264, 22.751], [6.607, 3.517, 24.566], [1.354, 7.01, 24.566], [4.98, 7.069, 20.948], [9.047, 3.515, 24.506], [1.051, 7.201, 19.042], [3.748, 5.259, 22.565], [6.296, 3.387, 18.944], [1.03, 1.764, 22.756], [6.608, 7.015, 24.565], [7.175, 3.65, 17.194], [9.803, 1.972, 11.482], [9.908, 3.671, 17.394], [6.344, 2.49, 15.321], [6.092, 5.724, 12.854], [1.015, 5.874, 11.493], [2.952, 9.912, 12.235], [0.368, 1.309, 14.577], [4.12, 3.16, 16.276], [9.563, 10.382, 12.951], [3.396, 5.556, 15.759], [6.943, 6.687, 17.001], [5.28, 5.145, 18.779], [10.085, 8.367, 14.408], [1.274, 1.753, 16.87], [1.65, 9.559, 13.917], [2.148, 1.299, 19.278], [9.706, 3.571, 15.028], [7.584, 9.526, 19.03], [5.943, 3.269, 12.826], [6.425, 0.555, 17.119]]}, "structure_after_r2SCAN": {"cell_angstrom": [10.5, 10.5, 30.0], "elements": "O O Si O Si O Si O O O O Si O Si O O Si O O O O O O Si O O O O Si O O O Si Si Si O O Si O O Si O Si O O Si Si O O Si O Si Si O Si Si O O O O O O O O O O O Si O O Si Si O O Hf Hf O O O Hf Hf O O O O Hf Hf O Hf O Hf Hf O O O O O O O Hf Hf O O O O O O O O O Hf Hf O O O Hf Hf O O Hf O Hf O O O O Hf O Hf Hf O Hf Hf O O O O O Hf O Hf O O O O Pm Ac Ac O Pm Ac O O Ac Ac O Ac O O O O O O O", "tags": "00001100111011010101000000110000100001011011001110101111010001100100101011122122111212212221211121221111211112211212122221222111222112221212122111111111111111111111", "positions_angstrom": [[2.664, 7.051, 7.645], [5.564, 3.476, 8.116], [6.219, 0.589, 7.146], [2.446, 10.055, 9.056], [5.281, 2.413, 11.663], [10.448, 10.243, 16.199], [6.163, 3.412, 6.616], [1.375, 8.033, 5.612], [8.43, 1.285, 15.273], [6.833, 6.972, 10.267], [10.065, 7.76, 12.156], [8.824, 4.387, 7.434], [5.212, 8.275, 11.977], [9.536, 5.155, 14.405], [7.292, 1.156, 8.258], [3.062, 5.515, 13.092], [5.41, 6.345, 6.122], [4.246, 7.355, 9.823], [6.736, 7.254, 5.813], [0.14, 10.215, 10.266], [0.376, 8.959, 7.863], [8.032, 5.595, 8.114], [9.531, 3.603, 8.674], [0.558, 3.048, 8.696], [3.46, 4.846, 8.694], [6.916, 9.828, 6.412], [1.928, 1.123, 11.986], [6.081, 1.564, 10.535], [0.179, 8.973, 6.265], [4.008, 6.889, 5.428], [3.392, 2.081, 8.716], [5.607, 4.732, 5.798], [1.559, 5.143, 12.699], [7.649, 8.38, 6.604], [3.836, 6.4, 8.572], [9.908, 4.815, 6.293], [5.872, 1.86, 6.149], [9.64, 0.295, 11.411], [5.21, 6.528, 7.721], [1.309, 7.942, 10.112], [1.082, 2.373, 11.522], [7.77, 8.082, 8.214], [5.592, 8.126, 10.429], [9.492, 6.723, 9.837], [9.162, 8.438, 5.966], [3.307, 0.58, 8.094], [8.057, 6.824, 9.155], [8.432, 5.465, 13.308], [0.586, 5.708, 13.939], [0.934, 4.253, 6.188], [7.058, 1.787, 19.582], [4.21, 3.451, 8.98], [6.945, 0.46, 9.784], [2.77, 10.287, 16.851], [1.027, 9.304, 9.296], [3.526, 8.864, 16.981], [0.987, 2.714, 5.566], [4.464, 3.442, 10.623], [1.383, 4.032, 7.717], [1.86, 5.415, 5.554], [4.829, 0.07, 7.842], [1.308, 3.046, 10.091], [8.223, 10.643, 10.669], [2.594, 0.757, 6.639], [7.766, 3.491, 6.634], [1.288, 3.523, 12.67], [0.278, 0.039, 5.759], [2.464, 6.873, 6.025], [6.083, 9.537, 9.792], [0.528, 1.597, 7.948], [0.18, 7.049, 10.91], [1.073, 1.298, 6.418], [1.905, 9.351, 19.366], [1.723, 4.653, 16.921], [9.182, 5.603, 20.137], [2.477, 9.018, 23.871], [1.007, 9.021, 22.478], [4.617, 1.372, 12.716], [8.978, 9.029, 22.27], [2.479, 2.016, 23.87], [8.933, 8.893, 20.03], [9.835, 0.263, 20.632], [4.552, 8.109, 16.004], [1.332, 0.269, 24.292], [9.633, 1.518, 18.232], [2.478, 5.514, 23.868], [10.395, 3.767, 22.755], [2.909, 3.994, 19.388], [7.732, 5.52, 23.855], [3.776, 7.267, 24.241], [5.141, 7.269, 22.765], [3.596, 2.209, 20.195], [3.775, 0.267, 24.246], [8.12, 4.1, 19.339], [10.132, 8.941, 18.416], [2.289, 7.733, 17.158], [8.978, 2.019, 22.273], [8.1, 8.762, 15.87], [1.01, 5.517, 22.472], [5.139, 0.268, 22.768], [4.106, 5.529, 20.074], [4.516, 9.117, 18.37], [4.622, 0.25, 20.513], [2.636, 6.925, 19.844], [3.724, 9.022, 22.285], [10.328, 5.808, 18.515], [10.381, 7.367, 20.631], [5.09, 3.743, 20.669], [4.716, 2.156, 18.485], [6.254, 9.02, 22.472], [5.142, 3.768, 22.765], [2.737, 3.069, 17.424], [10.184, 3.688, 20.661], [6.256, 2.017, 22.478], [5.778, 5.701, 14.945], [10.397, 7.269, 22.754], [3.619, 8.814, 20.198], [9.029, 7.272, 24.223], [6.586, 0.266, 24.29], [7.731, 9.02, 23.857], [8.982, 5.52, 22.27], [8.432, 10.486, 16.72], [1.331, 3.769, 24.292], [9.027, 0.271, 24.234], [3.728, 2.015, 22.284], [9.243, 5.96, 15.802], [1.031, 10.74, 17.903], [7.968, 7.115, 19.682], [7.733, 2.017, 23.861], [10.393, 0.271, 22.758], [3.776, 3.764, 24.241], [5.881, 0.323, 18.679], [9.024, 2.07, 20.078], [6.256, 5.52, 22.471], [6.586, 3.772, 24.286], [1.334, 7.266, 24.286], [4.974, 7.325, 20.686], [9.026, 3.77, 24.226], [1.029, 7.436, 18.746], [3.728, 5.514, 22.285], [6.32, 3.593, 18.61], [1.01, 2.02, 22.476], [6.588, 7.27, 24.285], [7.204, 3.783, 16.899], [10.007, 1.91, 11.577], [9.949, 3.895, 17.131], [6.257, 2.515, 15.021], [6.17, 5.792, 12.646], [1.01, 5.7, 11.288], [3.36, 9.934, 12.481], [0.326, 1.42, 14.404], [4.075, 3.421, 16.036], [9.674, 10.278, 12.918], [3.375, 5.848, 15.482], [6.943, 6.826, 16.715], [5.319, 5.379, 18.48], [10.301, 8.333, 14.398], [1.18, 2.062, 16.689], [1.946, 9.391, 13.959], [2.123, 1.566, 19.079], [9.776, 3.629, 14.87], [7.562, 9.755, 18.796], [6.184, 3.386, 12.597], [6.377, 0.682, 16.844]]}, "notes_on_the_results": {"known_limit": "Where our DFT code holds a lanthanide's 4f shell in the core, it uses pslibrary's PAW files with an added f projector. That projector was set by agreement with VASP, so a repeat in VASP isn't wholly independent. "}, "run_times": ["melt and quench of 2 cells with the learned potential PET-MAD, 64 runs (164 atoms): 2,032 to 6,404 s each on 4 vCPUs (AMD EPYC, Intel Xeon).", "r²SCAN relaxation in our DFT code, 127 runs (164 atoms): 385 to 2,608 s each on 16 vCPUs (AMD EPYC, Intel Xeon).", "HSE06 single point in our DFT code, 4 runs (164 atoms): 927 to 1,540 s each on 16 vCPUs (AMD EPYC)."]}